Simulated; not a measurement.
{"formula": "CsInVBr6", "space_group": "P312", "property": "band gap", "method": {"name": "HSE06, without phonons or spin–orbit coupling", "program": "dft", "known_error": "In our tests on 44 magnetic insulators of 3d metals, HSE06 missed the measured gap, mostly an edge of absorption, by 0.7 eV on average, and was usually too wide."}, "notes": ["Whether the gap is direct is judged in the zone of the magnetic cell, which is twice as large as the crystal's primitive cell and folds its bands.", "Excitations within a partly filled d shell can absorb light far below this gap.", "HSE06 with spin–orbit coupling isn't set up here for magnets.", "Spin–orbit coupling, which is left out, may change this gap.", "The remaining notes are on the crystal's structure and ground state.", "r²SCAN+U+rVV10 can choose the wrong magnetic order, or give one to a crystal that really has none."], "values": {"band_gap_eV": 2.61, "gap_type": "direct", "least_direct_gap_eV": 2.61, "band_gap_with_spin_orbit_eV": null, "sizes_of_the_largest_moments_within_atomic_spheres_μB": {"V": 2.57}}, "structure": {"cell": {"a": 6.834, "c": 8.176}, "sites": [["Cs", "1a", 0, 0, 0], ["In", "1d", "1/3", "2/3", 0.5], ["V", "1f", "2/3", "1/3", 0.5], ["Br", "6l", 0.3644, 0.0056, 0.3137]], "relaxed_in": "r²SCAN+U+rVV10 (U = 1 eV on V)", "starting_structure": "a calculated one from the Alexandria database"}, "ground_state": {"method": "r²SCAN+U+rVV10", "program": "dft", "energy_above_hull_meV_per_atom": 46, "band_gap_eV": 1.92, "magnetic_order": "antiferromagnetic"}, "run_times": {"this_property": ["HSE06 single point with band energies (18 atoms, 12 k-points, bands at 8 k-points, spin-polarised): 88 s on 32 vCPUs (Intel Xeon)."]}}